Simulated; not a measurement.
{"formula": "Ti2CoB2", "space_group": "P4/mbm", "property": "orbital make-up of the electronic states", "method": {"name": "r²SCAN, with Löwdin's projections of the states", "program": "our DFT code", "known_error": "In our tests on 61 crystals, our DFT code and VASP agreed within 0.05 eV on a centre and 1 point on a share nine times in ten, but another choice of orbitals often changes a share by 10 to 60% of itself, and typically moves a centre by 0.1 eV, or by 0.3 for an early metal's d and 0.7 for a metal's p."}, "notes": ["Our DFT code projects the states on free atoms' orbitals, made orthogonal by Löwdin's method, and our own script averages over energy, so counts and shares are approximate.", "A shell's centre is the mean energy of the middle 80% of its filled states, over all its element's atoms, and its marks are the means around their 10% and 90% points. Its count includes its share of the bonds, so a formally empty shell has one too.", "Energies are from the Fermi level, and states are counted down to −12 eV, or −17 for Ti 3d and B 2p. A shell may have gaps between its marks, so its centre is a mean and needn't be a level. Weight in a distant band can pull a mark far out, and the centre too.", "Densities of states are of both spins, and are converged to about 5%, except beside narrow peaks and in dips. Those at the Fermi level are averaged over about 0.1 eV, so beside a steep edge they take in its tail.", "The rest of the states lies in shells that aren't named, such as most elements' outer s, or in no orbital, as between the atoms. Most metals' empty p shells aren't projected on, so their neighbours' counts and shares take in part of that weight.", "The remaining notes are on the crystal's structure and ground state.", "r²SCAN puts the magnetic metals Cr, Fe and Co too low in energy beside many of their compounds, so one that has been made can seem unstable, most of all where that element is among its competing phases.", "r²SCAN can give a metal moments that are too large, or that the real one lacks, and can choose the wrong order."], "values": {"filled_shells": {"Ti 3d": {"electrons_per_atom": 2.9, "centre_eV": -2.35, "lower_mark_eV": -5.9, "upper_mark_eV": -0.4}, "Co 3d": {"electrons_per_atom": 7.7, "centre_eV": -2.47, "lower_mark_eV": -4.1, "upper_mark_eV": -1.1}, "B 2p": {"electrons_per_atom": 2.7, "centre_eV": -3.36, "lower_mark_eV": -6.8, "upper_mark_eV": -1.2}}, "states_at_the_fermi_level_per_eV_per_atom": 0.39, "mean_states_per_eV_per_atom_in_ranges_from_the_fermi_level": {"−1.5 to 0 eV": 0.55, "−0.3 to 0 eV": 0.54, "0 to 0.3 eV": 0.37, "0 to 1.5 eV": 0.53}, "shares_at_the_fermi_level_percent": {"Ti 3d": 58, "Co 3d": 20, "B 2p": 14, "the rest": 7}, "states_at_the_fermi_level_per_eV_per_atom_of_its_element": {"Ti 3d": 0.57, "Co 3d": 0.4, "B 2p": 0.14}}, "structure": {"cell": {"a": 5.728, "c": 3.169}, "sites": [["Ti", "4g", 0.18, 0.68, 0], ["Co", "2b", 0, 0, 0.5], ["B", "4h", 0.3915, 0.8915, 0.5]], "relaxed_in": "r²SCAN", "starting_structure": "a calculated one from the Alexandria database"}, "ground_state": {"method": "r²SCAN", "program": "our DFT code", "energy_above_hull_meV_per_atom": 45, "magnetic_order": "ferromagnetic"}, "notes_on_the_results": {"notes": ["Within 1.5 eV of the Fermi level the density of states, per eV and atom and averaged over about 0.1 eV, is highest (1.19) at the lower end of that range. Within 1.5 eV of the Fermi level it is lowest (0.30) at +0.50 eV."]}, "run_times": {"this_property": ["Our DFT code, r²SCAN single point with density of states (10 atoms, 396 k-points, 3,024-point k-mesh for the density of states, spin-polarised): 42 s on 16 vCPUs (Intel Xeon)."]}}